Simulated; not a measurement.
{"formula": "CaNbVO6", "space_group": "P-31c", "property": "Seebeck coefficient against doping and temperature", "of": {"carriers": "electrons"}, "method": {"name": "Boltzmann equation at a constant relaxation time, on r²SCAN's bands with spin–orbit coupling", "program": "The DFT code and BoltzTraP2 26.3.1", "known_error": "In our only tests with gaps over 1 eV in r²SCAN, on three oxides and TiCoSb, whose gaps reach 2.2 eV, it fell short of all 14 measured coefficients, typically by a third. Our checks add no k-points between the lines that a note describes, so a value can occasionally be off by several times what they show, above all where many bands cross near an edge, as in a supercell."}, "notes": ["Each mass is that of one parabolic band with as many electrons and the same conductivity or Seebeck coefficient.", "The values without an axis are for grains of all orientations side by side.", "While one sign of carrier conducts, the coefficient depends on how the relaxation time changes with energy, and not on its length. The second set of values has scattering in proportion to the density of states, which in doped crystals missed measurements by more, nearly always falling short, and sometimes had the wrong sign.", "Doping only moves the Fermi level in the static crystal's bands, which is crude at 10²¹ per cm³. Phonon drag and polarons are left out, and whether the crystal can be so doped or so heated isn't calculated.", "The remaining notes are on the crystal's structure and ground state.", "In our tests on thirteen oxides of pentavalent V, the gap in r²SCAN was from 13% narrower than the measured one to 30% wider, and more often wider."], "caution": "Some of these results are doubtful; see the notes after them.", "structure": {"cell": {"a": 5.1, "c": 9.973}, "sites": [["Ca", "2b", 0, 0, 0], ["Nb", "2c", "1/3", "2/3", 0.25], ["V", "2d", "2/3", "1/3", 0.25], ["O", "12i", 0.0154, 0.3804, 0.644]], "relaxed_in": "r²SCAN", "starting_structure": "a calculated one from the Alexandria database"}, "values": {"net_doping_per_cm3": [1e+18, 1e+19, 1e+20, 1e+21], "seebeck_coefficient_microvolt_per_K": {"300 K": [-785, -587, -390, -201], "600 K": [-842, -643, -445, -246], "900 K": [-868, -670, -472, -272]}, "seebeck_coefficient_with_scattering_by_density_of_states_microvolt_per_K": {"300 K": [-703, -505, -309, -134], "600 K": [-801, -602, -405, -210], "900 K": [-842, -644, -445, -248]}, "seebeck_coefficient_by_axis_microvolt_per_K": {"a": {"300 K": [-785, -587, -390, -201], "600 K": [-838, -639, -441, -241], "900 K": [-860, -662, -463, -263]}, "c": {"300 K": [-778, -580, -385, -209], "600 K": [-896, -698, -500, -307], "900 K": [-948, -749, -551, -354]}}, "conductivity_over_relaxation_time_1e18_per_ohm_m_s": {"300 K": [0.004, 0.04, 0.4, 3.6], "600 K": [0.0025, 0.025, 0.25, 2.3], "900 K": [0.0017, 0.017, 0.17, 1.6]}, "conductivity_over_relaxation_time_by_axis_1e18_per_ohm_m_s": {"a": {"300 K": [0.0057, 0.057, 0.56, 5.1], "600 K": [0.0035, 0.035, 0.34, 3.2], "900 K": [0.0023, 0.023, 0.23, 2.2]}, "c": {"300 K": [0.00068, 0.0068, 0.067, 0.58], "600 K": [0.0005, 0.005, 0.05, 0.48], "900 K": [0.00048, 0.0048, 0.048, 0.48]}}, "fermi_level_above_the_conduction_band_bottom_eV": {"300 K": [-0.17, -0.11, -0.05, 0.01], "600 K": [-0.41, -0.29, -0.17, -0.05], "900 K": [-0.66, -0.49, -0.31, -0.12]}, "conductivity_mass_in_electron_masses": {"300 K": [7.0, 7.0, 7.1, 7.8], "600 K": [11, 11, 11, 12], "900 K": [16, 16, 17, 17]}, "seebeck_mass_in_electron_masses": {"300 K": [9.6, 9.6, 9.6, 9.7], "600 K": [7.4, 7.4, 7.4, 7.1], "900 K": [6.1, 6.1, 6.1, 5.9]}, "highest_power_factor_over_relaxation_time_1e10_W_per_m_K2_s": {"300 K": 15, "600 K": 14, "900 K": 12}, "doping_at_that_power_factor_per_cm3": {"300 K": 1e+21, "600 K": 1e+21, "900 K": 1e+21}, "seebeck_coefficient_at_that_power_factor_microvolt_per_K": {"300 K": -201, "600 K": -246, "900 K": -272}, "gap_of_these_bands_eV": 2.44}, "ground_state": {"method": "r²SCAN", "program": "dft", "energy_above_hull_meV_per_atom": 85, "magnetic_order": "none"}, "notes_on_the_results": {"notes": ["The electrons are so heavy that they may hop rather than move in bands, which the calculation assumes.", "The bands have a gap of 2.44 eV, against a gap of 2.45 eV without spin–orbit coupling.", "Within 0.3 eV of their bottom, the conduction bands have minima at a point near k = (0.33, 0.33, 0.44) (2 valleys), at Γ (one valley, 0.03 eV higher), at K (2 valleys, 0.05 eV higher), at A (one valley, 0.10 eV higher) and further off at other points. Here k is in the reciprocal axes of the conventional cell. Valleys with a barrier of under 15 meV between them count as one. Where two bands cross, the interpolation can make the crossing look like a valley.", "The sums count the calculated bands' states within 1.2 eV of the band edges, with BoltzTraP2's limit on the Fermi function's argument (fd._FD_XMAX) set to 60. For the second set, our script finds the mean squared velocity at each energy in bins of 0.005 meV, on up to eight randomly shifted k-meshes.", "BoltzTraP2 interpolated the bands from 225 k-points that symmetry leaves distinct, and misses further points near the edges by about 3 meV. The crystal's lattice planes lie up to 10.0 Å apart, so each k-point near a band edge was put on a line of 16 across the zone, at right angles to those planes. As a check, the sums were repeated with lines of half as many, and with a Fourier series that is smoother from one line to the next, each time with other random shifts. That changes the given tables of Seebeck coefficients and conductivities by 5% or less, with a coefficient's size taken as at least 86 μV/K and at most 500.", "The highest power factor is sought among the dopings of 10¹⁷ to 10²¹ per cm³ that give the coefficient the carriers' own sign, and leave the Fermi level within 0.5 eV of the gap. At 300, 600 and 900 K it is still rising at one of those limits."]}, "run_times": {"this_property": ["r²SCAN+SOC single point with band energies, 2 runs (18 atoms, 48 k-points): 21 s (bands at 35 k-points) and 29 s (bands at 64 k-points) on 16 vCPUs (Intel Xeon).", "r²SCAN+SOC single point with band energies (18 atoms, 48 k-points, bands at 168 k-points): 45 s on 16 vCPUs (Intel Xeon).", "BoltzTraP2, band interpolation and Boltzmann transport, 3 runs (18 atoms, 19 bands): from 20 s to 31 s (both of those: 225 irreducible k-points) on 4 vCPUs (AMD EPYC), summing to 75 s.", "BoltzTraP2, band interpolation and search for valleys (18 atoms, 19 bands, 63 irreducible k-points): 2 s on 4 vCPUs (AMD EPYC).", "Together these used 30 vCPU-minutes."]}}